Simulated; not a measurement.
{"formula": "Ti2In5", "space_group": "P4/mbm", "property": "dilute substitutional solute", "of": {"solute": "Al"}, "method": {"name": "r²SCAN supercell, relaxed in a fixed cell and corrected for its strain", "program": "dft", "known_error": "In pure non-magnetic metals, plain r²SCAN missed 22 measured heats of solution by 0.13 eV on average and up to 0.5, 32 changes of volume by 0.6 Å³ and up to 3.8, with transition metals' the worst, and 18 bindings with a vacancy by 0.07 eV and up to 0.2, and all three heats at saturation were 0.3 to 0.7 eV too high; no compound was checked; no magnet was checked in this functional."}, "notes": ["One atom of Al took the place of one of In or Ti in an antiferromagnetic supercell of 56 atoms that repeats every 11.7 Å, and the atoms were relaxed in the fixed cell. Each of three unlike sites was calculated.", "An element's sites are numbered in the order in which the structure lists them.", "The remaining notes are on the crystal's structure and ground state.", "r²SCAN can give a metal moments that are too large, or that the real one lacks, and can choose the wrong order."], "caution": "Some of these results are doubtful; see the notes after them.", "structure": {"cell": {"a": 10.025, "c": 3.004}, "sites": [["Ti", "4g", 0.1796, 0.6796, 0], ["In", "2c", 0, 0.5, 0.5], ["In", "8j", 0.0641, 0.207, 0.5]], "relaxed_in": "r²SCAN", "starting_structure": "a measured one from the Crystallography Open Database"}, "values": {"heat_of_solution_from_its_element_eV": null, "heat_of_solution_at_saturation_eV": null, "change_of_volume_Å3_per_solute_atom": null}, "ground_state": {"method": "r²SCAN", "program": "dft", "energy_above_hull_meV_per_atom": 0, "magnetic_order": "antiferromagnetic"}, "notes_on_the_results": {"notes": ["Those differ slightly, which adds to the error of any difference between the runs, and can by itself fail a check.", "With the Al on Ti, a check fails. It changes the moments of atoms over 5.1 Å away by up to 0.4 μB, so the supercell has left the crystal's magnetic state. So the numbers below are only as calculated, and none counts as a value.", "Its heat of solution on In1 is −0.35 eV, counted from fcc Al (space group Fm-3m), so dissolving it gives off heat. That is for the growth of the host that favours the solute most, with a chemical potential, counted from the element at 0 K, of −0.24 eV for In, in equilibrium with solid TiIn from the Materials Project. The heat would be −0.11 eV on In2 and 0.41 eV on Ti, in the growth that favours each. So those differences needn't be site preferences. The Al prefers the site of In1 to that of Ti by 1.35 eV where the host is grown poorest in In, and the site of In1 to that of Ti by 0.53 eV where it is poorest in Ti. At saturation the heat on In1 is 0.17 eV, with chemical potentials, counted from the elements at 0 K, of −0.35 eV for Al and −0.07 eV for In, in equilibrium with solid TiAl₃ and solid TiAl₂ from the Materials Project. The higher the heat at saturation, the less dissolves.", "With the Al on In1, relaxing moves the nearest atoms: 4 Ti by 0.05 Å inwards; 6 In by 0.07 Å inwards. The Al stays on the site, and as nearest neighbours has 4 Ti at 2.90 Å and 6 In at 2.93 Å. By the cell's stress and the host's bulk modulus, each atom of Al would shrink the crystal by 6.9 Å³, or 32% of a mean atom's volume. The Al itself has next to no moment. The cell has a net moment of 0.39 μB.", "On In2 the Al would change the volume by −6.3 Å³, and has 6 In at 2.91 to 3.16 Å and 4 Ti at 2.94 to 3.04 Å.", "No site between the atoms was calculated. Each cell was relaxed again after the Al had been pushed 0.3 Å off its place, so that no symmetry could hold it. That gained no more than 0.02 eV. A lower form may still have been missed. Zero-point motion and the entropy of vibrations are left out."]}, "run_times": {"this_property": ["Choice of a supercell: 3 s on 16 vCPUs (AMD EPYC).", "r²SCAN single point, 7 runs (spin-polarised): from 31 s (14 atoms, 500 k-points) to 16 min (56 atoms, 5×5×5 k-mesh) on 16 vCPUs, summing to 39 min.", "r²SCAN relaxation in a fixed cell, 9 runs (56 atoms, 3×3×3 k-mesh, spin-polarised): from 75 s (3 steps) to 10 min (5 steps) on 16 vCPUs (AMD EPYC), summing to 33 min.", "r²SCAN relaxation in a fixed cell (56 atoms, 3×3×3 k-mesh, spin-polarised, 4 steps): 62 min on 16 vCPUs (AMD EPYC).", "Together these used 36 vCPU-hours.", "Its runs, timed or not, include those on the perfect crystal, but not any shared ones behind its elements' energies and its competing phases."]}}